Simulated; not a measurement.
{"formula": "GaTe", "space_group": "C2/m", "property": "Seebeck coefficient against doping and temperature", "of": {"carriers": "holes"}, "method": {"name": "Boltzmann equation at a constant relaxation time, on HSE06's bands with spin–orbit coupling, as our own script fitted them to its levels and r²SCAN's", "program": "The DFT code and BoltzTraP2 26.3.1", "known_error": "In our only tests with gaps over 1 eV in r²SCAN, on three oxides and TiCoSb, whose gaps reach 2.2 eV, it fell short of all 14 measured coefficients, typically by a third. Our checks add no k-points between the lines that a note describes, so a value can occasionally be off by several times what they show, above all where many bands cross near an edge, as in a supercell."}, "notes": ["Each mass is that of one parabolic band with as many holes and the same conductivity or Seebeck coefficient.", "The values without an axis are for grains of all orientations side by side. In so low a symmetry the axes are the conductivity's principal ones, which are found anew at each doping and temperature.", "While one sign of carrier conducts, the coefficient depends on how the relaxation time changes with energy, and not on its length. The second set of values has scattering in proportion to the density of states, which in doped crystals missed measurements by more, nearly always falling short, and sometimes had the wrong sign.", "The highest power factor is sought among the dopings of 10¹⁷ to 10²¹ per cm³ that give the coefficient the carriers' own sign, and leave the Fermi level within 0.5 eV of the gap.", "Doping only moves the Fermi level in the static crystal's bands, which is crude at 10²¹ per cm³. Phonon drag and polarons are left out, and whether the crystal can be so doped or so heated isn't calculated.", "The remaining notes are on the crystal's structure and ground state.", "The gap in r²SCAN+rVV10 is typically 20 to 30% too narrow, by our tests."], "structure": {"cell": {"a": 17.595, "b": 4.084, "c": 10.543, "beta": 105.3}, "sites": [["Ga", "4i", 0.0629, 0, 0.0824], ["Ga", "4i", 0.2604, 0, 0.6986], ["Ga", "4i", 0.3623, 0, 0.583], ["Te", "4i", 0.0409, 0, 0.3253], ["Te", "4i", 0.3395, 0, 0.3249], ["Te", "4i", 0.345, 0, 0.9482]], "relaxed_in": "r²SCAN+rVV10", "starting_structure": "a measured one from the Crystallography Open Database"}, "values": {"net_doping_per_cm3": [1e+18, 1e+19, 1e+20, 1e+21], "seebeck_coefficient_microvolt_per_K": {"300 K": [468, 277, 114, 22], "600 K": [560, 363, 174, 45], "900 K": [606, 408, 215, 68]}, "seebeck_coefficient_with_scattering_by_density_of_states_microvolt_per_K": {"300 K": [387, 200, 92, -5], "600 K": [511, 317, 147, -1], "900 K": [566, 369, 181, 10]}, "seebeck_coefficient_by_axis_microvolt_per_K": {"best conducting": {"300 K": [462, 271, 107, 16], "600 K": [551, 354, 166, 34], "900 K": [595, 398, 204, 52]}, "second": {"300 K": [491, 300, 131, 26], "600 K": [579, 382, 189, 53], "900 K": [623, 425, 229, 79]}, "third": {"300 K": [450, 260, 105, 42], "600 K": [564, 368, 191, 78], "900 K": [644, 447, 262, 112]}}, "conductivity_over_relaxation_time_1e18_per_ohm_m_s": {"300 K": [0.056, 0.54, 4.5, 33], "600 K": [0.046, 0.46, 4.2, 32], "900 K": [0.042, 0.41, 4.0, 31]}, "conductivity_over_relaxation_time_by_axis_1e18_per_ohm_m_s": {"best conducting": {"300 K": [0.12, 1.2, 9.2, 53], "600 K": [0.093, 0.92, 8.3, 51], "900 K": [0.081, 0.8, 7.5, 49]}, "second": {"300 K": [0.04, 0.39, 3.8, 35], "600 K": [0.039, 0.39, 3.9, 35], "900 K": [0.038, 0.38, 3.8, 34]}, "third": {"300 K": [0.0084, 0.079, 0.58, 9.6], "600 K": [0.0063, 0.062, 0.57, 9.3], "900 K": [0.0063, 0.063, 0.63, 9.2]}}, "undoped_seebeck_coefficient_microvolt_per_K": {"900 K": -247}, "undoped_seebeck_coefficient_with_scattering_by_density_of_states_microvolt_per_K": {"900 K": -39}, "undoped_seebeck_coefficient_by_axis_microvolt_per_K": {"best conducting": {"900 K": -516}, "second": {"900 K": 285}, "third": {"900 K": -855}}, "undoped_conductivity_over_relaxation_time_1e18_per_ohm_m_s": {"900 K": 0.0004}, "undoped_conductivity_over_relaxation_time_by_axis_1e18_per_ohm_m_s": {"best conducting": {"900 K": 0.00053}, "second": {"900 K": 0.00048}, "third": {"900 K": 0.00018}}, "undoped_carriers_of_each_sign_per_cm3": {"900 K": 3800000000000000.0}, "fermi_level_below_the_valence_band_top_eV": {"300 K": [-0.07, -0.01, 0.08, 0.41], "600 K": [-0.21, -0.09, 0.05, 0.4], "900 K": [-0.37, -0.18, 0.01, 0.38]}, "conductivity_mass_in_electron_masses": {"300 K": [0.5, 0.52, 0.62, 0.86], "600 K": [0.61, 0.62, 0.66, 0.88], "900 K": [0.68, 0.68, 0.71, 0.92]}, "seebeck_mass_in_electron_masses": {"300 K": [0.82, 0.85, 0.91, 0.74], "600 K": [0.84, 0.84, 0.82, 0.76], "900 K": [0.8, 0.8, 0.78, 0.78]}, "highest_power_factor_over_relaxation_time_1e10_W_per_m_K2_s": {"300 K": 6.3, "600 K": 13, "900 K": 20}, "doping_at_that_power_factor_per_cm3": {"300 K": 6e+19, "600 K": 1e+20, "900 K": 2e+20}, "seebeck_coefficient_at_that_power_factor_microvolt_per_K": {"300 K": 149, "600 K": 165, "900 K": 163}, "gap_of_these_bands_eV": 1.61}, "ground_state": {"method": "r²SCAN+rVV10", "program": "dft", "energy_above_hull_meV_per_atom": 0, "magnetic_order": "none"}, "notes_on_the_results": {"notes": ["The bands are r²SCAN's, corrected by a fit to HSE06's own levels at 48 k-points. Near the edges the fit misses a point that is left out of it by about 8 meV, on average.", "The bands have a gap of 1.61 eV, against a gap of 1.28 eV in r²SCAN with spin–orbit coupling.", "Within 0.3 eV of their top, the valence bands have maxima at the zone-boundary point k = (1, 0, −0.5) (one valley) and at the zone-boundary point k = (1, 0, 0) (one valley, 0.26 eV lower). Here k is in the reciprocal axes of the conventional cell. Valleys with a barrier of under 15 meV between them count as one. Where two bands cross, the interpolation can make the crossing look like a valley.", "The sums count the calculated bands' states within 1.2 eV of the band edges, with BoltzTraP2's limit on the Fermi function's argument (fd._FD_XMAX) set to 60. For the second set, our script finds the mean squared velocity at each energy in bins of 0.005 meV, on up to eight randomly shifted k-meshes.", "BoltzTraP2 interpolated the bands from 1,004 k-points that symmetry leaves distinct, and misses further points near the edges by about 1 meV. The crystal's lattice planes lie up to 10.2 Å apart, so each k-point near a band edge was put on a line of 12 across the zone, at right angles to those planes. As a check, the sums were repeated with lines of half as many, and with a Fourier series that is smoother from one line to the next, each time with other random shifts. That changes the given tables of Seebeck coefficients and conductivities by 2% or less, with a coefficient's size taken as at least 86 μV/K and at most 500.", "The undoped values hang on the gap, and the coefficient above all on the assumption that electrons and holes have the same relaxation time. At 900 K they hold only for a perfect crystal, since a real one's defects can outnumber so few carriers. At 300 and 600 K so few carriers cross the gap that they aren't given."]}, "run_times": {"this_property": ["r²SCAN single point, 2 runs (12 atoms): 7 s (36 k-points) and 12 s (120 k-points) on 4 vCPUs (AMD EPYC).", "r²SCAN single point with band energies (12 atoms, 36 k-points, bands at 63 k-points): 13 s on 16 vCPUs (AMD EPYC).", "r²SCAN single point with band energies, 3 runs (12 atoms, 36 k-points): from 7 s (bands at 11 k-points) to 13 s (bands at 18 k-points) on 4 vCPUs (AMD EPYC), summing to 29 s.", "r²SCAN+SOC single point with band energies, 16 runs (12 atoms, 36 k-points): from 13 s (bands at 5 k-points) to 2.5 min (bands at 85 k-points) on 16 vCPUs, summing to 14 min.", "Gaussian-process model of a hybrid's correction to the bands, 4 runs: 2 s each on 4 vCPUs (AMD EPYC), summing to 8 s.", "HSE06+SOC single point with band energies, 6 runs (12 atoms, 15 k-points, light settings): from 78 s (bands at 6 k-points) to 99 s (bands at 9 k-points) on 32 vCPUs (AMD EPYC), summing to 8.9 min.", "BoltzTraP2, band interpolation and Boltzmann transport, 3 runs (12 atoms, 10 bands): from 28 s to 55 s (both of those: 1,004 irreducible k-points) on 4 vCPUs (AMD EPYC), summing to 2.1 min.", "BoltzTraP2, band interpolation and search for valleys (12 atoms, 10 bands, 416 irreducible k-points): 17 s on 4 vCPUs (AMD EPYC).", "Together these used 8.7 vCPU-hours."]}}